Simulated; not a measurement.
{"formula": "ErBiW2O9", "space_group": "Pnma", "property": "each d shell's own U and V, and the gap and moments with them", "method": {"name": "linear response for U and V in r²SCAN, starting from the crystal as relaxed in r²SCAN", "program": "dft", "settings": {"element": "W"}, "run_in": "r²SCAN+U+V", "as_run": ["The DFT code calculated U and V by linear response in r²SCAN, without spin and with no atom moved, and repeated that until they were self-consistent."], "by_quantity": ["band gap: r²SCAN with its own U and V"], "in_general": "U, the repulsion within a d shell, and V, that with the ligands' p shells, come from their occupations' response to shifted levels, self-consistently in r²SCAN, on the ground state's structure and magnetic order. A U belongs to its functional and orbitals, here the 2+ ions'. Gaps missed measured ones by 0.4 eV on average in chlorides, bromides and chalcogenides, and 1 in oxides. MnF₂'s is over 3 eV too narrow. The DFT code calculates the states, their responses and each U and V. Our own scripts take means, gaps and orbitals' shares from its outputs, and the middle of any V that it gives only as a range.", "caveats": ["U and V are calculated, but the orbitals on which they act were chosen here partly for giving gaps nearer to some measured ones, perhaps including this crystal's.", "Our PAW files hold the 4f electrons of Er in the core, as those of a trivalent ion, so its 4f moments and levels are left out unless a method treats that shell by name."]}, "notes": ["The DFT code calculated U and V by linear response in r²SCAN, without spin and with no atom moved, and repeated that until they were self-consistent."], "values": {"mean_U_by_linear_response_in_r²SCAN_in_eV": 3.73, "mean_V_to_the_ligands_by_linear_response_in_r²SCAN_in_eV": 0.98, "band_gap_by_r²SCAN+U+V_in_eV": 3.77, "band_gap_by_r²SCAN+U_with_its_own_U_and_no_V_in_eV": 3.61, "largest_moment_of_an_atom_by_r²SCAN+U+V_in_μB": 0}, "structure": {"cell": {"a": 31.866, "b": 5.627, "c": 3.935}, "sites": [["Er", "4c", 0.1678, 0.25, 0.2371], ["Bi", "4c", 0.0277, 0.25, 0.7872], ["W", "4c", 0.2937, 0.25, 0.2957], ["W", "4c", 0.4199, 0.25, 0.7906], ["O", "4c", 0.2387, 0.25, 0.229], ["O", "4c", 0.2975, 0.25, 0.7482], ["O", "4c", 0.426, 0.25, 0.2453], ["O", "8d", 0.0292, 0.5213, 0.2383], ["O", "8d", 0.1141, 0.5012, 0.2366], ["O", "8d", 0.1788, 0.0283, 0.7326]], "relaxed_in": "r²SCAN", "starting_structure": "a calculated one from the Materials Project"}, "notes_on_the_results": {"notes": ["U: W1 3.51 and W2 3.94 eV. V: W–O 1.00 eV at 1.77 Å and 0.89 eV at 2.08 Å, with 0.85 to 1.13 eV at lengths between. The W–O bonds of 2.16 Å take the V of those of 1.79 Å, here and in the mean, since they join the same two atoms of the cell.", "Raising the d levels of one W atom drives electrons out of its shell at 0.387 per eV with the potential held, and at 0.164 once the other electrons have responded, on average over the W atoms. U is roughly the difference of those two rates' reciprocals.", "Occupations of the natural d orbitals, out of 1: W1, 3.51 electrons, 0.38 × 3, 0.33, 0.30 of each spin; W2, 3.46 electrons, 0.39, 0.37, 0.33 × 2, 0.31 of each spin.", "Band gap: U and V give 3.77 eV, the same U alone gives 3.61 eV, and plain r²SCAN gives 3.26 eV.", "Within 0.3 eV of the k-mesh's band edges, the valence band is 82% O p and 17% other orbitals, and the conduction band 50% W d, 16% O p and 34% other orbitals. Here d is counted on the 2+ ions' orbitals, and the other orbitals are all the rest, such as s bands and the other cations' empty shells."]}, "run_times": {"this_calculation": ["r²SCAN+U+V self-consistent Hubbard parameters by DFPT with ground states and bands (52 atoms, 8 k-points, 8-point q-mesh): 93 min on 60 vCPUs (Intel Xeon)."]}}